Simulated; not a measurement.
{"material": "amorphous In₇₃Hf₂₇ oxide", "family": "amorphous oxide semiconductors", "design": {"base": "In", "second": "Hf", "second_percent": 27, "third": null, "third_percent": 0, "fourth": null, "fourth_percent": 0}, "nominal_atomic_percent": {"Hf": 10.25, "In": 27.7, "O": 62.05}, "method": "One cell of this glass, which learned potentials quenched from the melt and DFT then relaxed. One cell's values scatter about the glass's. Springs kept the hot anions from pairing. So fast a quench leaves more disorder than a real glass has, and the composition may really crystallise or unmix. VASP then calculated the cells in r²SCAN+rVV10 at one k-point, without spin. A cell counts as relaxed if no force is over 0.15 eV/Å. A learned potential proposes how the ions follow a strain or a field, and directions in which it slides are pinned. That can leave one cell's modulus a fifth too high. The moduli are Voigt's averages, an upper bound. Neighbours are counted within 1.32 times the cation's usual distance to its three nearest anions, and their means are over the cations. The mean bond length averages each kind of bond's median. The formation energy is from the elements' crystals and molecules, whose runs had their own cutoff and k-meshes, with no correction. The electrons' responses are plain r²SCAN's. ε∞ is from our DFT code, by perturbation theory on a 3×3×3 mesh, with the cells as VASP had relaxed them. The ions' part of κ is VASP's, with Born charges from a finite field at one k-point. The spectrum is VASP's, of independent electrons on a 3×3×3 mesh, with the empty bands raised by HSE06's shift. Tauc's line is fitted where α is 30,000 to 200,000 per cm, and no gap is given where it ends well below the cells' lowest transitions. The index is at 633 nm, from our DFT code's ε∞, with that spectrum's dispersion.", "check_against_measurements": {"summary": "Against measurements on dense films and bulk glasses of oxides and oxynitrides, this method's mean error, and its root-mean-square error in a change, were: density 1% low and 5% (45 cases); Young's modulus 18% low and 21% (29 cases); index 1% high and 3% (34 cases); dielectric constant κ 3% low and 37% (76 cases); Tauc gap 13% low and 23% (31 cases, and 1 with no value). Over amorphous materials of all sorts, they were 1% high and 2% for 50 bond lengths, and 1% high and 13% for 53 coordination numbers. No formation energy or thermal conductivity was compared. Those cases had ε∞ from VASP's finite field at one k-point, so the index and κ with our DFT code's ε∞ haven't been compared with measurements.", "properties": {"density": {"bar": "met", "least_change_taken_as_resolved": "12%"}, "Young's modulus": {"bar": "missed, with an error in a change of 21% (23% among films), against a bar of 11% and 64% for predicting no change", "least_change_taken_as_resolved": "26%"}, "refractive index": {"bar": "missed, with an error in a change of 4.1% among films, against a bar of 3.5% and 19% for predicting no change", "least_change_taken_as_resolved": "7%"}, "dielectric constant κ": {"bar": "missed, with an error in a change of 37% (45% among films), against a bar of 15% and 90% for predicting no change", "least_change_taken_as_resolved": "57%"}, "mean bond length": {"bar": "missed, with an error in a change of 2.7% among films, against a bar of 2% and 22% for predicting no change", "least_change_taken_as_resolved": "4%"}, "mean coordination number": {"bar": "missed, with an error in a change of 13% (15% among films), against a bar of 10% and 69% for predicting no change", "least_change_taken_as_resolved": "17%"}}}, "atoms_in_the_cell": {"Hf": 11, "In": 28, "O": 64}, "density_g_per_cm3": 7.802, "youngs_modulus_gpa": 112.654, "mean_coordination": 6.077, "mean_bond_length_angstrom": 2.153, "formation_energy_ev_per_atom": -2.388, "static_dielectric_constant": 19.25, "refractive_index": 2.158, "bulk_modulus_gpa": 110.461, "shear_modulus_gpa": 42.35, "electronic_dielectric_constant": 4.458, "hse06_gap_between_levels_at_gamma_ev": 2.745, "failures": [], "structure_from_the_learned_potential": {"cubic_cell_side_angstrom": 11.018, "positions_angstrom": {"Hf": [[0.891, 6.282, 1.072], [4.733, 9.116, 6.004], [3.886, 6.81, 0.218], [3.413, 9.065, 2.776], [6.965, 0.738, 6.432], [11.007, 4.201, 3.587], [7.979, 3.636, 5.052], [7.382, 3.609, 8.547], [9.112, 0.739, 2.864], [2.408, 6.434, 4.633], [7.247, 6.636, 7.563]], "In": [[9.692, 6.949, 9.868], [4.685, 3.365, 4.426], [2.256, 3.627, 10.254], [9.796, 6.718, 5.751], [10.254, 1.215, 5.903], [2.605, 9.049, 8.85], [1.315, 6.638, 7.749], [6.328, 9.322, 9.142], [6.596, 8.85, 1.27], [4.479, 1.449, 8.537], [9.68, 9.579, 8.165], [3.799, 0.084, 0.191], [2.72, 0.341, 5.862], [10.593, 4.005, 8.478], [6.731, 5.753, 10.673], [2.088, 3.278, 6.445], [10.092, 3.341, 0.518], [9.062, 6.908, 2.251], [0.452, 9.816, 0.686], [0.748, 0.842, 9.052], [5.088, 3.058, 0.508], [8.276, 0.772, 10.257], [5.555, 6.318, 3.392], [0.31, 9.187, 4.788], [8.098, 9.004, 4.611], [2.368, 1.692, 2.555], [5.677, 0.43, 3.361], [4.008, 5.105, 7.941]], "O": [[1.331, 4.612, 5.024], [9.998, 5.035, 1.883], [0.851, 0.163, 4.871], [7.484, 10.605, 2.646], [1.07, 5.922, 2.98], [3.085, 6.359, 6.57], [9.692, 8.893, 6.169], [4.639, 7.635, 1.962], [9.808, 7.977, 3.806], [6.453, 1.949, 4.759], [10.318, 5.904, 7.668], [2.318, 10.656, 1.864], [8.77, 0.117, 4.884], [8.853, 1.774, 1.08], [8.288, 8.054, 8.661], [7.61, 4.691, 6.754], [2.849, 9.399, 6.786], [3.001, 2.107, 0.543], [10.16, 10.726, 10.108], [4.694, 2.176, 2.569], [2.48, 1.414, 7.775], [0.791, 7.265, 5.763], [7.359, 10.023, 10.786], [2.799, 2.115, 4.607], [5.639, 7.722, 10.531], [3.953, 10.417, 4.274], [10.484, 10.537, 2.352], [0.39, 8.207, 8.887], [5.755, 8.134, 7.447], [4.356, 10.142, 9.348], [4.335, 7.793, 4.525], [9.025, 2.707, 9.335], [4.905, 0.198, 6.755], [5.108, 5.232, 0.905], [3.82, 5.206, 3.805], [6.511, 4.537, 3.992], [8.105, 7.068, 0.456], [3.097, 7.043, 9.293], [7.693, 7.153, 5.708], [5.892, 5.462, 8.574], [7.752, 10.787, 8.141], [0.654, 2.894, 2.166], [0.125, 2.804, 6.87], [4.122, 3.492, 9.424], [5.437, 1.242, 10.49], [8.273, 5.499, 9.158], [10.875, 5.198, 10.475], [6.28, 2.136, 7.837], [2.488, 5.292, 0.407], [1.873, 10.482, 10.223], [1.888, 8.316, 3.739], [1.791, 4.564, 8.29], [8.423, 2.235, 6.533], [7.172, 7.684, 2.976], [9.421, 5.029, 4.591], [10.613, 7.834, 0.732], [6.87, 3.649, 10.542], [0.479, 2.634, 10.037], [6.43, 10.024, 5.242], [4.956, 10.195, 1.725], [4.145, 3.577, 6.478], [9.56, 2.547, 3.962], [10.95, 11.006, 7.435], [2.288, 7.888, 0.974]]}}, "structure_relaxed_by_dft": {"cubic_cell_side_angstrom": 10.97, "positions_angstrom": {"Hf": [[0.892, 6.279, 1.036], [4.677, 9.03, 5.959], [3.883, 6.776, 0.182], [3.387, 9.022, 2.742], [6.929, 0.727, 6.407], [10.954, 4.154, 3.546], [7.935, 3.637, 5.008], [7.407, 3.566, 8.447], [9.067, 0.737, 2.895], [2.384, 6.409, 4.58], [7.245, 6.605, 7.519]], "In": [[9.658, 6.97, 9.859], [4.659, 3.332, 4.412], [2.277, 3.614, 10.236], [9.776, 6.712, 5.675], [10.203, 1.233, 5.917], [2.539, 9.049, 8.838], [1.322, 6.638, 7.682], [6.281, 9.255, 9.097], [6.589, 8.778, 1.278], [4.461, 1.44, 8.525], [9.629, 9.56, 8.118], [3.803, 0.094, 0.212], [2.701, 0.344, 5.868], [10.562, 4.06, 8.476], [6.744, 5.691, 10.618], [2.079, 3.276, 6.433], [9.943, 3.299, 0.466], [8.992, 6.765, 2.306], [0.406, 9.812, 0.686], [0.68, 0.901, 9.036], [5.125, 3.033, 0.535], [8.096, 0.784, 10.265], [5.498, 6.208, 3.235], [0.292, 9.203, 4.694], [8.042, 8.97, 4.567], [2.337, 1.663, 2.568], [5.659, 0.398, 3.374], [4.011, 5.101, 7.915]], "O": [[1.276, 4.595, 5.025], [9.954, 4.951, 1.809], [0.844, 0.228, 4.838], [7.482, 10.487, 2.672], [1.032, 5.874, 2.948], [3.101, 6.347, 6.512], [9.655, 8.894, 6.114], [4.623, 7.621, 1.904], [9.754, 7.964, 3.751], [6.441, 1.952, 4.749], [10.288, 5.905, 7.57], [2.305, 10.612, 1.862], [8.668, 0.169, 4.929], [8.736, 1.741, 1.138], [8.261, 8.022, 8.627], [7.585, 4.693, 6.689], [2.813, 9.346, 6.762], [3.034, 2.094, 0.562], [10.056, 10.735, 10.086], [4.723, 2.148, 2.56], [2.469, 1.432, 7.781], [0.81, 7.279, 5.709], [7.354, 9.905, 10.739], [2.802, 2.113, 4.601], [5.648, 7.636, 10.446], [3.905, 10.361, 4.271], [10.468, 10.499, 2.42], [0.394, 8.196, 8.856], [5.721, 8.064, 7.397], [4.322, 10.089, 9.34], [4.271, 7.742, 4.441], [9.02, 2.668, 9.34], [4.872, 0.177, 6.74], [5.156, 5.212, 0.978], [3.765, 5.142, 3.754], [6.474, 4.495, 3.935], [8.099, 6.998, 0.476], [3.091, 7.021, 9.227], [7.672, 7.135, 5.674], [5.92, 5.387, 8.533], [7.692, 10.731, 8.102], [0.62, 2.822, 2.16], [0.128, 2.783, 6.931], [4.15, 3.484, 9.424], [5.522, 1.206, 10.466], [8.313, 5.439, 9.095], [10.884, 5.261, 10.391], [6.234, 2.123, 7.807], [2.521, 5.261, 0.451], [1.833, 10.502, 10.195], [1.831, 8.267, 3.648], [1.812, 4.563, 8.264], [8.374, 2.28, 6.575], [7.12, 7.593, 2.968], [9.328, 5.066, 4.441], [10.569, 7.835, 0.753], [6.906, 3.6, 10.5], [0.482, 2.673, 10.053], [6.364, 9.969, 5.207], [4.954, 10.147, 1.727], [4.142, 3.577, 6.459], [9.514, 2.543, 3.988], [10.945, 10.948, 7.403], [2.3, 7.875, 0.908]]}}, "run_times": ["r²SCAN response to a field in our DFT code, 4 runs (100 to 103 atoms): 33 to 38 s each on one H100."]}